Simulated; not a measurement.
{"formula": "Li3RhH4", "space_group": "Cmcm", "property": "lattice thermal conductivity", "of": {"temperature_K": 600}, "method": {"name": "the phonons' Boltzmann equation with three-phonon, four-phonon and isotope scattering, and wave-like tunnelling between branches, on forces from r²SCAN", "program": "The DFT code, phono3py 4.13 and FourPhonon 1.3, with our own scripts for the force constants", "known_error": "In our tests near 300 K, some in PBEsol, crystals that were too anharmonic for this method or had imaginary modes came out at 0.3 to 4 times the measured value."}, "notes": ["The crystal is taken as perfectly ordered, and any mixing of its elements on one kind of site, as in a solid solution, would usually lower the conductivity, and greatly if their masses differ widely.", "Wavevectors q are in the reciprocal axes of the conventional cell."], "caution": "Some of these results are doubtful; see the notes after them.", "structure": {"cell": {"a": 3.743, "b": 8.901, "c": 8.793}, "sites": [["Li", "4c", 0, 0.0099, 0.25], ["Li", "8f", 0, 0.3373, 0.0699], ["Rh", "4c", 0, 0.7015, 0.25], ["H", "8f", 0, 0.1691, 0.6132], ["H", "8f", 0, 0.4362, 0.6232]], "relaxed_in": "r²SCAN", "starting_structure": "a calculated one from the Materials Project"}, "values": {"conductivity_W_per_m_K": null}, "ground_state": {"method": "r²SCAN", "program": "dft", "energy_above_hull_meV_per_atom": 0, "magnetic_order": "none"}, "notes_on_the_results": {"notes": ["The conductivity isn't settled, since in displacements as large as thermal motion's at 600 K the cubic forces are 32.1% of the harmonic ones, and we trust force constants of the lattice at rest only up to 30%. The fitted force constants give no imaginary phonon.", "Its phonons' widths are on average 23.8% of their frequencies, counting none as over 100%, where we trust this perturbation theory only up to 8%. Without four-phonon scattering, whose calculated rates are unsure once they are so high, the mean width would be 9.7%. The solution itself came to 1.91 W/(m K), as a mean over directions. That and the figures below may be far off, and count as no values. In our tests, crystals that were too anharmonic mostly came out at 0.4 to 0.9 times their measured conductivities, but CuI at 4 times. The force constants were fitted to the forces in 86 randomly displaced supercells, with Born charges found by perturbation theory with r²SCAN.", "By direction, the solution came to 1.50 W/(m K) along a, 2.14 along b and 2.09 along c.", "The heat capacity is 3.51 MJ/(m³ K). In displacements as large as classical thermal motion's, the cubic forces are 32% of the harmonic ones. The strongest bonds set that figure, which says little of a loosely held atom. Over all the modes, most of which carry little heat, the phonons' widths are on average 23.8% of their frequencies, and would be 9.7% without four-phonon scattering. Four-phonon collisions make 31% of the scattering of those that carry the heat.", "Half of the heat is carried by phonons below 68 cm⁻¹, and nine tenths below 264, in a spectrum that reaches 1915 and whose widest gap runs from 1009 to 1555. Half is carried by free paths of over 4.8 nm, in modes that hold 0.94% of the heat capacity. Half is carried by phonons that are faster than 2.9 km/s, and half by those that live longer than 1.6 ps. These medians follow whichever modes still carry the heat, so more scattering can raise them.", "By frequency, in steps of 50 cm⁻¹ from zero, the shares of the heat are 31, 43, 11, 1, 3, 3, 3 and 3%, with 3% above 400. By branch, counted from the lowest at each wavevector, the first 6 carry 18, 28, 22, 7, 8 and 2%, and the other 42 together 15%.", "These are the 8 modes with the largest shares of the heat on this mesh of 450 wavevectors, each with its number of equivalent wavevectors, its frequency, speed and lifetime, and their joint share: branch 3 at q = (0, 0, 1/5), ×2, 43 cm⁻¹, 5.4 km/s, 8.2 ps, 4.3%; branch 2 at q = (1/9, 1/5, 1/5), ×8, 50 cm⁻¹, 3.5 km/s, 4.0 ps, 3.1%; branch 2 at q = (0, 1/5, 1/5), ×4, 41 cm⁻¹, 3.7 km/s, 6.6 ps, 2.9%; branch 1 at q = (0, 1/5, 1/5), ×4, 34 cm⁻¹, 3.2 km/s, 8.3 ps, 2.6%; branch 3 at q = (0, 1/5, 0), ×2, 42 cm⁻¹, 5.4 km/s, 4.6 ps, 2.3%; branch 2 at q = (1/9, 0, 0), ×2, 34 cm⁻¹, 3.2 km/s, 8.8 ps, 2.3%; branch 3 at q = (1/9, 1/5, 0), ×4, 63 cm⁻¹, 4.6 km/s, 2.7 ps, 2.1%; branch 2 at q = (0, 0, 1/5), ×2, 22 cm⁻¹, 2.9 km/s, 14 ps, 2.1%. The modes nearest Γ also stand for the longer waves that the mesh misses, so their shares, and those of the lowest frequencies, depend on the mesh. The four-phonon rates are sampled at random, so the lifetime and share of a mode that is scattered mostly that way can be far off.", "It would be 31% higher without four-phonon scattering, the same with one isotope of each element, and the same by relaxation times, which treat every collision as resisting the flow. Tunnelling between modes gives 40% of it, or 0.76 W/(m K), which is left out of the shares of the heat above. Our own correction for the longest sound waves, which phono3py's mesh samples poorly, gives 8% of the conductivity. In grains of 100 nm, whose walls scatter every phonon, it is 1.79 W/(m K), or 94% as much. That includes 0.76 W/(m K) of tunnelling, which was calculated again with the walls' scattering added to the modes' widths. Of the heat in those grains, tunnelling aside, half is carried below 74 cm⁻¹ and nine tenths below 290, and the lowest three branches carry 64%. With tunnelling, the conductivity within such a grain is 1.42 W/(m K) along a, 2.03 along b and 1.94 along c. Tunnelling isn't calculated again for the mean values without four-phonon scattering and with one isotope of each element, but is held at 0.76 W/(m K).", "By the fitted force constants, the lowest optical mode at Γ is 74 cm⁻¹, moving the atoms mostly along b, with 92% of its kinetic energy on Rh; and the lowest mode of the waves that double the cell, at q = (0, 0, 1/2), is 46 cm⁻¹, moving the atoms mostly along b, with 83% of its kinetic energy on Rh and 14% on Li. A mode can be low because its atoms are heavy, so these shares needn't show which atom is held most loosely.", "At 600 K its phonons are strongly damped. Heat then also shifts their frequencies, which is left out, and can change the value by a third or more. The widths and the four-phonon share may be too high, and the conductivity too low, since the crystal has stiff bonds, with phonons up to 1915 cm⁻¹, and where such bonds swing, as in a molecular ion, this method can overstate four-phonon scattering. Hydrogen's zero-point motion is large, and its effect on the force constants is left out. In our test, r²SCAN gave LiH 1.5 times its measured conductivity, and NaH 3 times a pressed pellet's.", "A separate calculation of its harmonic spectrum, by frozen waves, found no imaginary mode at its own wavevectors.", "The remaining notes are on the crystal's structure and ground state.", "At its size, the gap in r²SCAN is typically 20 to 40% too narrow, by our tests, and can be under half the real one."]}, "run_times": {"this_property": ["Drawing of randomly displaced supercells: 3 s on 4 vCPUs (AMD EPYC).", "r²SCAN single point, 90 runs: from 5 s (48 atoms, 16 k-points) to 17 s (80 atoms, 30 k-points) on 16 vCPUs (AMD EPYC), summing to 12 min.", "r²SCAN DFPT permittivity and Born charges with their ground state (16 atoms, 320 k-points, 1,280-point k-mesh for the density and further k-points of its own for the field's response): 25 s on 16 vCPUs (AMD EPYC).", "phono3py and FourPhonon, phonon Boltzmann transport with three-phonon scattering and randomly sampled four-phonon processes, after a fit of force constants to given forces (16 atoms, 450 three-phonon q-points): 4.0 min on 16 vCPUs (AMD EPYC).", "Together these used 4.5 vCPU-hours."]}}